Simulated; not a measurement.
{"formula": "NbCr2", "space_group": "Fd-3m", "property": "thermal expansion", "method": {"name": "the quasi-harmonic approximation to first order (Grüneisen's relation), by finite displacements in r²SCAN", "program": "The DFT code for the forces and stresses, with our own scripts for the phonons and their sums", "known_error": "In our test of r²SCAN on 24 metals, mostly elements, the mean coefficient near 300 K was typically 10% from the measured one, and nine in ten were within 27%."}, "notes": ["The phonons are frozen waves at 3 special wavevectors, in supercells of up to 24 atoms, with the crystal pulled and pushed by up to 0.8%.", "The modes and the stiffness are kept as at 0 K, so above 300 K a real crystal's coefficient usually rises further than these do.", "The full quasi-harmonic approximation, which lets the crystal soften as it swells and here, as a simplification, takes each frequency as a straight line in the strain, is no surer than the first order.", "In our test, a finer set of wavevectors typically moved the Grüneisen parameter of a group of modes by under 0.1, but by up to 0.4, and its mean frequency by up to 6%.", "The listed modes are at the volume of 0 K, and their Grüneisen parameters are for pressure from all sides. A single mode's is less sure than a group's, above all at a low frequency.", "Left out are defects, melting and other changes of phase, and any anharmonicity beyond the modes' shift with strain.", "A mean coefficient is over the directions, and at one temperature unless a range is named. The bulk moduli are Reuss's bound. Those at 0 and 300 K are the static lattice's at those temperatures' volumes, so they have only the softening that comes from swelling. The modes are grouped by frequency, and their Grüneisen parameters are weighted by heat capacity. Those, the thermal pressures and any compliances are at the volume of 0 K with zero-point motion, and the mean coefficient is the thermal pressure over three times the modulus there.", "Wavevectors q are in the reciprocal axes of the conventional cell.", "The remaining notes are on the crystal's structure and ground state.", "r²SCAN puts the magnetic metals Cr, Fe and Co too low in energy beside many of their compounds, so one that has been made can seem unstable, most of all where that element is among its competing phases."], "structure": {"origin_choice": 2, "cell": {"a": 6.914}, "sites": [["Nb", "8a", 0.125, 0.125, 0.125], ["Cr", "16d", 0.5, 0.5, 0.5]], "relaxed_in": "r²SCAN", "starting_structure": "a measured one from the Crystallography Open Database"}, "values": {"mean_linear_expansion_at_300_K_1e-6_per_K": 5.6, "mean_linear_expansion_by_temperature_1e-6_per_K": {"100 K": 2.9, "200 K": 5.0, "300 K": 5.6, "400 K": 5.9, "500 K": 6.0, "700 K": 6.1, "1000 K": 6.3, "1300 K": 6.4}, "mean_linear_expansion_from_300_to_1000_K_1e-6_per_K": 6.1, "fully_quasi_harmonic_expansion_at_300_K_1e-6_per_K": 5.7, "electrons_part_of_expansion_1e-6_per_K": 0.1, "mean_gruneisen_parameter_at_300_K": 1.43, "mean_frequency_by_third_of_the_modes_cm-1": {"lowest": 138, "middle": 215, "highest": 286}, "gruneisen_parameter_by_third_of_the_modes": {"lowest": 1.4, "middle": 1.2, "highest": 1.8}, "part_of_mean_expansion_by_third_of_the_modes_1e-6_per_K": {"lowest": 1.8, "middle": 1.6, "highest": 2.1}, "thermal_pressure_at_300_K_MPa_per_K": 4.0, "zero_point_swelling_percent_of_volume": 0.29, "volume_at_300_K_Å3_per_atom": 13.85, "density_at_300_K_g_per_cm3": 7.87, "static_bulk_modulus_GPa": 242, "bulk_modulus_at_0_K_GPa": 240, "bulk_modulus_at_300_K_GPa": 237, "heat_capacity_at_constant_pressure_at_300_K_J_per_K_mol_atoms": 23.6, "specific_heat_at_300_K_J_per_g_K": 0.359, "electrons_part_of_heat_capacity_J_per_K_mol_atoms": 0.7, "calculated_wavevectors": [{"at": "q = (1/2, 0, 0)", "percent_of_zone": 25.0, "modes_as_cm-1_and_gruneisen_parameter": [[78, 0.9], [78, 0.9], [135, 1.9], [165, 1.6], [165, 1.6], [194, 1.44], [197, 1.54], [201, 1.64], [201, 1.64], [223, 0.73], [232, 0.8], [232, 0.8], [277, 1.38], [285, 1.66], [289, 1.86], [289, 1.86], [301, 1.85], [361, 2.0]]}, {"at": "q = (1/2, 1/2, 0)", "percent_of_zone": 50.0, "modes_as_cm-1_and_gruneisen_parameter": [[88, 1.3], [102, 1.0], [145, 1.6], [151, 1.5], [173, 1.51], [180, 1.2], [189, 1.36], [189, 1.62], [224, 1.48], [225, 0.71], [230, 1.61], [233, 0.89], [246, 1.44], [269, 1.76], [278, 1.76], [284, 1.84], [290, 1.75], [339, 2.0]]}, {"at": "W", "percent_of_zone": 25.0, "modes_as_cm-1_and_gruneisen_parameter": [[132, 1.4], [132, 1.4], [143, 1.3], [143, 1.3], [153, 1.4], [153, 1.4], [169, 1.2], [169, 1.2], [220, 1.0], [220, 1.0], [241, 1.38], [241, 1.38], [266, 1.75], [266, 1.75], [270, 1.71], [270, 1.71], [293, 2.01], [293, 2.01]]}]}, "measured": ["The measured bulk modulus is 229.4 GPa (quoted by Díaz-Choque et al., arXiv:2605.26868, 2026).", "Measured: bulk modulus 229.4 GPa (experiment quoted from Chu et al. 1995).", "Measured: density 7.7 g/cm³.", "Measured: density 7.7 g/cm³ (C15, 298 K).", "Measured: heat capacity 17.45 cal/(mol K) (298 K).", "Measured: volume 14.13 Å³/atom (diffraction)."], "ground_state": {"method": "r²SCAN", "program": "dft", "energy_above_hull_meV_per_atom": 151, "magnetic_order": "none"}, "notes_on_the_results": {"notes": ["The wavevectors were chosen by the learned potentials PET-OMAD and PET-MAD, which give 6.3 and 5.6 × 10⁻⁶/K for the mean coefficient, on structures that the potentials relaxed and DFT didn't. In our tests such a set typically missed a denser one's mean coefficient by 1%, and one time in ten by 4%.", "No mode at these wavevectors has a negative Grüneisen parameter.", "In DFT the crystal has no imaginary mode at the wavevectors that were calculated for these numbers, near the volume that zero-point motion gives it. The electrons are smeared by 0.25 eV, which can hide an instability that comes from states near the Fermi level. The crystal is stable throughout the zone in the learned potentials PET-OMAD, PET-MAD and PET-OMat, on structures that the potentials relaxed and DFT didn't.", "A separate calculation of its harmonic spectrum, by frozen waves, found no imaginary mode at its own wavevectors."]}, "run_times": {"this_property": ["The learned potential PET-OMAD, relaxation, and quasi-harmonic phonons in supercells (6-atom unit cell): 59 s on 4 vCPUs (Intel Xeon).", "The learned potential PET-MAD, relaxation, and quasi-harmonic phonons in supercells (6-atom unit cell): 78 s on 4 vCPUs (Intel Xeon).", "The learned potential PET-OMat, relaxation, and quasi-harmonic phonons in supercells (6-atom unit cell): 61 s on 4 vCPUs (Intel Xeon).", "r²SCAN single point, 6 runs (6 atoms, 10×10×10 k-mesh): 7 to 8 s each on 4 vCPUs (AMD EPYC), summing to 46 s.", "r²SCAN single point, 14 runs (24 atoms): from 23 s (84 k-points) to 43 s (100 k-points) on 16 vCPUs (AMD EPYC), summing to 7.9 min.", "Together these used 2.4 vCPU-hours."]}}